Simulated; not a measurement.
{"material": "LaRu₂ on AlP(110)", "family": "metallic compounds on III–V and II–VI semiconductors", "design": {"semiconductor": "AlP", "face": "(110)", "contact": "LaRu2"}, "name": "LaRu₂ on AlP(110)", "semiconductor": "AlP", "semiconductor_face": "(110)", "contact": "LaRu2", "contact_structure": "relaxed from COD 1523459", "contact_space_group": "Fd-3m", "spin": "none, so any magnetic order is left out", "terminating_element": null, "segregated_element": null, "method": "Periodic cells of alternating semiconductor and contact, each with two interfaces and its own orientation of the contact, which takes the strain. The learned potential PET-MAD chose each cell's endings and arrangement. Our DFT code then relaxed all but the semiconductor's middle in r²SCAN (PAW, 480 eV). A barrier joins r²SCAN's Fermi level to the bulk's HSE06 band edges through the electrostatic potential in that middle, with spin–orbit coupling in the valence edge. It and the interface energy are means of the cell's two interfaces. The interface energy is against the bulk semiconductor and the strained contact, whose strain energy is the learned potential's, at the chemical potentials given, which are in the middle of any range that is left free, and against the pure element for any added atoms. That with no reservoir has each cell at the potentials that favour it least, of those that the two crystals allow. A relaxation has settled once its forces are under 0.12 eV/Å and the next step promises under 0.03 eV, or once they are under 0.35 eV/Å and two steps have gained under 0.03 eV.", "check_against_measurements": {"summary": "This method failed its comparison with measurements on such contacts. Against 47 published barriers of cleanly laid contacts on III–V crystals, nearly all pure metals and two on an antimony-covered face, it was 0.30 eV off (root mean square), and 0.19 eV too low on average. The difference between two contacts on one crystal was 0.22 eV off, which is worse than the 0.17 eV of predicting none, though the difference between two semiconductors under one metal did beat that. These compounds, the ordered alloys and interface energies are unchecked. So these values are this method's, and aren't known to be a real contact's.", "properties": {}}, "notes": ["every interface is clean and at 0 K; the search lets the outer 3 to 4 Å of each crystal mix, which for a reactive metal can take up most or all of the contact, as that may be only 11 Å thick", "the search is short and can miss the lowest arrangement, and the barriers have no image lowering or band bending", "the k-mesh is shifted to leave out the zone's centre, so states at a band's very edge aren't sampled; a negative barrier means that the Fermi level lies in the band, and its size is rough", "VASP supplied the band edges' small steps from the k-mesh to the true extrema, and the spin–orbit shift"], "caution": "Some of these results are doubtful; see the notes after them.", "electron_barrier_eV": 0.39, "hole_barrier_eV": 1.87, "hse06_band_gap_eV": 2.26, "interface_energy_J_per_m2": -1.04, "interface_energy_with_no_reservoir_J_per_m2": -0.48, "values_are": "means over the cells", "cells_without_a_result": 0, "barrier_standard_error_eV": 0.19, "barrier_standard_error_is": "from the difference between a cell's two interfaces", "chemical_potentials_against_the_elements_eV": {"Al": -0.75, "P": -0.75, "La": -0.15, "Ru": -0.08}, "cells": [{"contact_face": "(110)", "contact_strains_percent": [0.8, 0.8], "area_angstrom2": 42.3, "formula": "Al23La15P26Ru21", "electron_barrier_eV": 0.39, "hole_barrier_eV": 1.87, "interface_energy_J_per_m2": -1.04, "rough_electron_barriers_at_the_semiconductors_upper_and_lower_faces_from_the_field_in_its_middle_eV": [0.59, 0.2], "k_mesh": [6, 4, 1], "largest_force_eV_per_angstrom": 0.114, "relaxation_settled": true, "thickest_mixed_layer_angstrom": 3.1, "contact_atoms": 36, "contact_atoms_over_3.6_angstrom_from_the_semiconductors": 18, "structure_from_the_learned_potential": {"lattice_angstrom": [[0.0, 5.472, 0.0], [-7.738, 0.0, 0.0], [-1.112, 2.216, 41.172]], "species": ["La", "Ru", "La", "Ru", "Ru", "Ru", "P", "P", "La", "La", "Ru", "La", "P", "P", "Al", "Al", "Al", "Al", "P", "P", "Al", "P", "Al", "P", "Al", "P", "Al", "P", "Al", "P", "Al", "P", "Al", "P", "Al", "P", "Al", "P", "Al", "P", "Al", "P", "Al", "P", "Al", "P", "Al", "P", "P", "Al", "P", "Al", "Al", "P", "Al", "P", "La", "P", "La", "Al", "P", "La", "Ru", "La", "Ru", "Ru", "Ru", "Ru", "Ru", "La", "La", "Ru", "Ru", "La", "La", "Ru", "Ru", "Ru", "Ru", "La", "La", "Ru", "Ru", "Ru", "Ru"], "cartesian_positions_angstrom": [[-4.035, 5.017, -15.882], [-7.038, 3.731, -15.757], [-1.924, 2.237, -15.615], [-6.671, 1.133, -15.403], [-1.162, 5.098, -14.246], [-4.968, 3.108, -13.971], [-6.669, 4.851, -13.8], [-2.784, 3.884, -13.234], [-4.411, 0.938, -12.814], [-0.218, 2.314, -12.461], [-2.142, 5.432, -11.397], [-3.81, 3.287, -10.672], [-5.858, 1.256, -9.842], [-1.619, 1.669, -9.717], [-0.158, 5.222, -9.878], [-3.605, 0.425, -9.371], [-5.867, 2.668, -7.829], [-1.891, 2.758, -7.652], [-7.72, 4.131, -7.752], [-3.88, 4.118, -7.75], [-3.886, 0.002, -5.774], [-5.793, 1.389, -5.841], [0.027, 0.001, -5.795], [-1.933, 1.336, -5.791], [-1.935, 2.736, -3.869], [-3.869, 4.104, -3.869], [-5.804, 2.736, -3.869], [0.0, 4.104, -3.869], [0.0, 0.0, -1.935], [-1.935, 1.368, -1.935], [-3.869, 0.0, -1.935], [-5.804, 1.368, -1.935], [-5.804, 2.736, 0.0], [0.0, 4.104, 0.0], [-1.935, 2.736, 0.0], [-3.869, 4.104, 0.0], [-3.869, 0.0, 1.935], [-5.804, 1.368, 1.935], [0.0, 0.0, 1.935], [-1.935, 1.368, 1.935], [-1.935, 2.736, 3.869], [-3.869, 4.104, 3.869], [-5.804, 2.736, 3.869], [0.0, 4.104, 3.869], [-0.018, 0.015, 5.787], [-1.949, 1.375, 5.808], [-3.855, -0.026, 5.83], [-5.793, 1.335, 5.765], [-0.015, 4.122, 7.731], [-5.858, 2.747, 7.628], [-3.866, 4.047, 7.85], [-1.891, 2.689, 7.762], [-7.63, -0.206, 9.83], [-5.886, 1.507, 9.572], [-3.981, 5.638, 9.62], [-1.848, 1.282, 9.671], [-3.706, 2.771, 11.338], [-4.398, 5.451, 12.1], [-7.68, 2.186, 11.838], [-6.587, 4.927, 13.052], [-1.904, 2.452, 13.896], [-2.682, 5.169, 14.482], [-0.088, 0.994, 14.618], [-5.143, 2.143, 14.723], [0.001, 3.674, 14.857], [-6.033, 4.966, 16.176], [-2.228, 2.438, 16.21], [-4.057, 3.768, 17.282], [-4.03, 0.912, 17.383], [-1.234, 5.119, 17.473], [-7.025, 2.318, 17.518], [-6.172, 5.028, 18.748], [-2.222, 2.278, 18.894], [-5.152, 2.183, 20.12], [-3.297, 4.928, 20.103], [-0.271, 3.594, 20.136], [-0.325, 0.822, 20.129], [-2.319, 2.083, 21.512], [-6.13, 4.776, 21.581], [-1.252, 4.639, 22.767], [-7.132, 1.922, 22.788], [-4.068, 0.621, 22.852], [-4.176, 3.434, 22.81], [-6.121, 4.594, 24.209], [-2.182, 1.835, 24.184]]}, "structure_relaxed_in_r2scan": {"lattice_angstrom": [[0.0, 5.472, 0.0], [-7.738, 0.0, 0.0], [-0.827, 2.278, 41.348]], "species": ["La", "Ru", "La", "Ru", "Ru", "Ru", "P", "P", "La", "La", "Ru", "La", "P", "P", "Al", "Al", "Al", "Al", "P", "P", "Al", "P", "Al", "P", "Al", "P", "Al", "P", "Al", "P", "Al", "P", "Al", "P", "Al", "P", "Al", "P", "Al", "P", "Al", "P", "Al", "P", "Al", "P", "Al", "P", "P", "Al", "P", "Al", "Al", "P", "Al", "P", "La", "P", "La", "Al", "P", "La", "Ru", "La", "Ru", "Ru", "Ru", "Ru", "Ru", "La", "La", "Ru", "Ru", "La", "La", "Ru", "Ru", "Ru", "Ru", "La", "La", "Ru", "Ru", "Ru", "Ru"], "cartesian_positions_angstrom": [[-4.247, 5.095, -15.897], [-7.3, 3.796, -15.671], [-2.221, 2.31, -15.711], [-6.896, 1.265, -15.349], [-1.384, 5.199, -14.258], [-5.138, 3.159, -14.019], [-6.881, 4.937, -13.778], [-2.98, 3.918, -13.282], [-4.638, 0.914, -12.756], [-0.373, 2.416, -12.552], [-2.2, 5.464, -11.386], [-3.813, 3.248, -10.672], [-5.916, 1.286, -9.818], [-1.702, 1.591, -9.696], [-0.156, 5.223, -9.914], [-3.723, 0.394, -9.346], [-5.881, 2.666, -7.828], [-1.892, 2.747, -7.674], [-7.734, 4.123, -7.777], [-3.893, 4.099, -7.726], [-3.891, 0.001, -5.79], [-5.809, 1.38, -5.83], [0.011, -0.011, -5.826], [-1.943, 1.345, -5.784], [-1.935, 2.736, -3.869], [-3.869, 4.104, -3.869], [-5.804, 2.736, -3.869], [0.0, 4.104, -3.869], [0.0, 0.0, -1.935], [-1.935, 1.368, -1.935], [-3.869, 0.0, -1.935], [-5.804, 1.368, -1.935], [-5.804, 2.736, 0.0], [0.0, 4.104, 0.0], [-1.935, 2.736, 0.0], [-3.869, 4.104, 0.0], [-3.869, 0.0, 1.935], [-5.804, 1.368, 1.935], [0.0, 0.0, 1.935], [-1.935, 1.368, 1.935], [-1.935, 2.736, 3.869], [-3.869, 4.104, 3.869], [-5.804, 2.736, 3.869], [0.0, 4.104, 3.869], [-0.013, 0.011, 5.807], [-1.949, 1.37, 5.802], [-3.863, -0.017, 5.838], [-5.796, 1.35, 5.775], [-0.019, 4.118, 7.725], [-5.861, 2.742, 7.678], [-3.868, 4.059, 7.814], [-1.896, 2.69, 7.776], [-7.661, -0.258, 9.848], [-5.888, 1.477, 9.608], [-3.984, 5.605, 9.61], [-1.861, 1.298, 9.681], [-3.687, 2.641, 11.454], [-4.394, 5.328, 12.105], [-7.665, 2.134, 11.96], [-6.413, 4.886, 13.346], [-1.994, 2.345, 13.918], [-2.894, 5.05, 14.666], [-0.241, 0.886, 14.639], [-5.119, 2.113, 14.898], [-0.093, 3.634, 14.927], [-6.008, 4.879, 16.108], [-2.214, 2.333, 16.242], [-4.19, 3.654, 17.4], [-3.941, 0.851, 17.535], [-1.21, 4.923, 17.561], [-7.056, 2.1, 17.559], [-6.115, 4.792, 18.821], [-2.176, 2.098, 18.954], [-5.15, 1.954, 20.185], [-3.214, 4.716, 20.204], [-0.096, 3.495, 20.198], [-0.409, 0.748, 20.292], [-2.244, 1.964, 21.647], [-6.043, 4.71, 21.639], [-1.187, 4.581, 22.889], [-7.065, 1.902, 22.966], [-3.97, 0.667, 22.92], [-4.291, 3.416, 22.864], [-6.046, 4.67, 24.382], [-2.101, 1.884, 24.338]]}}], "notes_on_the_results": {"notes": ["in cell 1 the two interfaces together are rich in the semiconductor's anions, as the search could choose among a face's endings and add atoms; a real contact with fewer to draw on could have another barrier", "in its cell the two crystals have mixed, so the interface isn't abrupt: the barrier there is that of the mixed layer found, and not of the contact's own crystal and face, and the interface energy includes the heat of that reaction, as far as this thin cell and short search let it go", "the search could add or remove atoms at the chemical potentials given, as if from a reservoir, and the interface energy includes what that gained; had the two crystals been their only source, with pure elements left over, the same cells would give −0.48 J/m², or less if those elements reacted in turn", "the learned potential has this contact's own cell up to 5% from r²SCAN's, so its choice of cells, and the strain energy that the interface energy rests on, are less sure"]}, "run_times": ["structure search with the learned potential PET-MAD, 4 runs (85 to 173 atoms): 455 to 992 s each on 16 vCPUs (AMD EPYC).", "r²SCAN relaxation in our DFT code (85 atoms): 146 s on 16 vCPUs (Intel Xeon).", "r²SCAN single point in our DFT code (85 atoms): 337 s on 16 vCPUs (AMD EPYC)."]}